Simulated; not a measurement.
{"formula": "ZrF4", "space_group": "P2_1/c", "property": "band gap under pressure", "method": {"name": "r²SCAN, from cells of slightly less and more volume with the shape and atoms relaxed, at 0 K", "program": "dft", "known_error": "In our tests of r²SCAN on nine mostly stiff crystals without moments, the gap's dE/d ln V was on average 1.0 eV from the measured one and its dE/dP 7 meV per GPa, though a soft crystal's error per GPa can be many times that."}, "notes": ["The remaining notes are on the crystal's structure and ground state.", "The measured crystal that matches it was made under high pressure, and may be only metastable at normal pressure.", "The gap of a halide in r²SCAN is typically 25 to 35% too narrow, by our tests."], "caution": "Some of these results are doubtful; see the notes after them.", "structure": {"cell": {"a": 5.589, "b": 5.602, "c": 7.98, "beta": 105.91}, "sites": [["Zr", "4e", 0.2117, 0.1666, 0.1698], ["F", "4e", 0.0053, 0.0399, 0.7086], ["F", "4e", 0.1414, 0.6578, 0.5213], ["F", "4e", 0.3131, 0.2405, 0.4522], ["F", "4e", 0.4827, 0.0423, 0.7348]], "relaxed_in": "r²SCAN", "starting_structure": "a measured one from the Crystallography Open Database"}, "values": {"gap_slope_with_pressure_meV_per_GPa": null, "gap_slope_with_log_volume_eV": null, "least_direct_gap_slope_with_log_volume_eV": null, "hydrostatic_bulk_modulus_GPa": 96.1}, "ground_state": {"method": "r²SCAN", "program": "dft", "energy_above_hull_meV_per_atom": 0, "band_gap_eV": 6.31, "magnetic_order": "none"}, "notes_on_the_results": {"notes": ["With 2% less and more volume (steps of 0.02 in ln V), and the shape and atoms relaxed, the pressure changes by +1.89 and −1.95 GPa, which is a bulk modulus of 96.1 GPa. Each 1% of volume changes a by 0.35%, b by 0.23% and c by 0.24%, and the angles too.", "The r²SCAN gap changes by +17 meV when squeezed and by −43 meV when stretched. Those make no single slope. The squeezed side alone gives a dE/d ln V of −0.87 eV and the stretched side −2.14, and neither counts as a result.", "The least direct gap changes by +8 meV when squeezed and by −35 meV when stretched. Those make no single slope. The squeezed side alone gives a dE/d ln V of −0.38 eV and the stretched side −1.77, and neither counts as a result."]}, "run_times": {"this_property": ["r²SCAN relaxation in a fixed cell, 9 runs (20 atoms, 180 k-points): from 9 s (1 step) to 20 s (4 steps) on 16 vCPUs (AMD EPYC), summing to 2.4 min.", "r²SCAN single point with band energies, 3 runs (20 atoms, 40 k-points): from 7 s to 8 s (both of those: bands at 70 k-points) on 16 vCPUs (AMD EPYC), summing to 22 s.", "Together these used 44 vCPU-minutes."]}}